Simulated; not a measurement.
{"material": "amorphous Si₉₀B₁₀ oxide", "family": "silicate glasses and oxynitrides", "design": {"base": "Si", "second": "B", "second_percent": 10, "third": null, "third_percent": 0, "fourth": null, "fourth_percent": 0, "nitrogen": 0}, "nominal_atomic_percent": {"B": 3.39, "O": 66.1, "Si": 30.51}, "method": "The learned potential PET-MAD-S 1.6 cooled 6 melts of about 100 atoms (starting temperature 4300 to 4500 K) at 120 K/ps, with its pressure corrected to DFT's, to 45% of their starting temperature, and then to 300 K in a few ps. r²SCAN+rVV10 then relaxed each glass's atoms and volume at 0 K. Springs kept the hot anions from pairing. So fast a quench leaves more disorder than a real glass has, and the composition may really crystallise or unmix. VASP then calculated the cells in r²SCAN+rVV10 at one k-point, without spin. A cell counts as relaxed if no force is over 0.15 eV/Å. A learned potential proposes how the ions follow a strain or a field, and directions in which it slides are pinned. That can leave one cell's modulus a fifth too high. The moduli are Voigt's averages, an upper bound. Neighbours are counted within 1.32 times the cation's usual distance to its three nearest anions, and their means are over the cations. The mean bond length averages each kind of bond's median. The formation energy is from the elements' crystals and molecules, whose runs had their own cutoff and k-meshes, with no correction. The electrons' responses are plain r²SCAN's. The spectrum is of independent electrons on a finer mesh, with the empty bands raised by HSE06's shift. Tauc's line is fitted where α is 30,000 to 200,000 per cm, and no gap is given where it ends well below the cells' lowest transitions. The index is at 633 nm, from ε∞ in a finite field, with that spectrum's dispersion.", "check_against_measurements": {"summary": "Against measurements on dense films and bulk glasses of oxides and oxynitrides, this method's mean error, and its root-mean-square error in a change, were: density 1% low and 5% (45 cases); Young's modulus 18% low and 21% (29 cases); index 1% high and 3% (34 cases); dielectric constant κ 3% low and 37% (76 cases); Tauc gap 13% low and 23% (31 cases, and 1 with no value). Over amorphous materials of all sorts, they were 1% high and 2% for 50 bond lengths, and 1% high and 13% for 53 coordination numbers. No formation energy or thermal conductivity was compared.", "properties": {"density": {"bar": "met", "least_change_taken_as_resolved": "12%"}, "Young's modulus": {"bar": "missed, with an error in a change of 21% (23% among films), against a bar of 11% and 64% for predicting no change", "least_change_taken_as_resolved": "26%"}, "refractive index": {"bar": "missed, with an error in a change of 4.1% among films, against a bar of 3.5% and 19% for predicting no change", "least_change_taken_as_resolved": "7%"}, "dielectric constant κ": {"bar": "missed, with an error in a change of 37% (45% among films), against a bar of 15% and 90% for predicting no change", "least_change_taken_as_resolved": "45%"}, "Tauc gap": {"bar": "missed, with an error in a change of 23%, against a bar of 9% and 39% for predicting no change", "least_change_taken_as_resolved": "26%"}, "mean bond length": {"bar": "missed, with an error in a change of 2.7% among films, against a bar of 2% and 22% for predicting no change", "least_change_taken_as_resolved": "4%"}, "mean coordination number": {"bar": "missed, with an error in a change of 13% (15% among films), against a bar of 10% and 69% for predicting no change", "least_change_taken_as_resolved": "17%"}}}, "density_g_per_cm3": {"mean": 2.159, "standard_error": 0.022, "cells": 6}, "youngs_modulus_gpa": {"mean": 58.911, "standard_error": 2.204, "cells": 6}, "refractive_index": {"mean": 1.453, "standard_error": 0.005, "cells": 4}, "static_dielectric_constant": {"mean": 3.63, "standard_error": 0.063, "cells": 4}, "tauc_gap_ev": {"mean": 8.303, "standard_error": 0.058, "cells": 4}, "mean_coordination": {"mean": 3.906, "standard_error": 0.015, "cells": 6}, "mean_bond_length_angstrom": {"mean": 1.602, "standard_error": 0.002, "cells": 6}, "formation_energy_ev_per_atom": {"mean": -2.921, "standard_error": 0.009, "cells": 6}, "reuss_lower_bound_on_youngs_modulus_gpa": 44.83, "neighbours": {"B": {"O": {"number": 3.0, "median_distance_angstrom": 1.371}}, "O": {"B": {"number": 0.152, "median_distance_angstrom": 1.371}, "Si": {"number": 1.851, "median_distance_angstrom": 1.621}}, "Si": {"O": {"number": 4.005, "median_distance_angstrom": 1.621}}}, "spectrum": {"note": "Near and below the gap it includes the defect states that so fast a quench leaves.", "photon_energy_ev": [7.3, 7.8, 8.3, 8.8, 9.3, 9.8, 10.3, 10.8, 11.3], "epsilon_2": [0.003, 0.015, 0.049, 0.113, 0.316, 0.73, 1.045, 1.271, 1.658]}, "notes_on_the_results": {"remarks": ["HSE06's highest filled and lowest empty levels at Γ, which may be a defect's, lie 7.32, 6.13, 7.35, 7.22 eV apart in the cells. It puts the six levels on each side of the gap 1.14 eV further apart, on average, than r²SCAN does.", "Tauc's line is fitted to the cells' mean r²SCAN spectrum of independent electrons, raised by that much, where α is 30,000 to 200,000 cm⁻¹. α first reaches 10,000 cm⁻¹ at 8.20 eV and 100,000 cm⁻¹ at 9.40 eV.", "The cells' own indices are 1.440, 1.460, 1.464, 1.449, and those cells' mean density is 2.152 g/cm³."]}, "run_times": ["melt and quench on the learned potential PET-MAD-S 1.6 (with VASP's single points, to correct its pressure), 6 runs (98 to 103 atoms): 2,833 to 8,096 s each on 4 vCPUs (AMD EPYC, Intel Xeon).", "r²SCAN+rVV10 relaxation in VASP, 6 runs (98 to 103 atoms): 263 to 503 s each on 16 vCPUs (AMD EPYC, Intel Xeon).", "r²SCAN response to a field in VASP, 4 runs (98 to 100 atoms): 1,167 to 2,490 s each on 16 vCPUs (AMD EPYC).", "r²SCAN response to a field in VASP (again, by damped steps, as the Born charges had missed their sum rule), 3 runs (100 atoms): 1,241 to 2,400 s each on 16 vCPUs (AMD EPYC, Intel Xeon).", "r²SCAN+rVV10 force constants in VASP, 4 runs (98 to 100 atoms): 507 to 675 s each on 16 vCPUs (AMD EPYC).", "r²SCAN+rVV10 elastic constants in VASP, 6 runs (98 to 103 atoms): 654 to 1,532 s each on 16 vCPUs (AMD EPYC).", "HSE06 levels in VASP, 4 runs (98 to 100 atoms): 120 to 163 s each on 16 vCPUs (AMD EPYC, Intel Xeon).", "r²SCAN optical spectrum in VASP, 4 runs (98 to 100 atoms): 346 to 605 s each on 16 vCPUs (AMD EPYC, Intel Xeon)."]}